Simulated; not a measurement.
{"formula": "BaSeO3", "space_group": "Pnma", "property": "Bader charges", "method": {"name": "r²SCAN, with Bader's analysis of the density", "program": "our DFT code", "known_error": "In our tests on over 100 crystals, our DFT code's and VASP's mean charges of an element differed by 0.01 e in the median, and by about 0.3 e at most, in perchlorates, where our DFT code's match a calculation with all the electrons."}, "notes": ["A Bader charge is not an oxidation state: in a salt it's usually smaller, and in an alloy it also counts how the atoms share the space.", "Our own script averages the atoms' charges, and gives any maximum of the density on a bond between two like atoms of a non-metal or metalloid to those atoms.", "The remaining notes are on the crystal's structure and ground state.", "The gap in r²SCAN is typically 20 to 30% too narrow, by our tests."], "values": {"mean_charges_e": {"Ba": 1.67, "Se": 1.98, "O": -1.22}, "mean_basin_volumes_Å3": {"Ba": 24.3, "Se": 14.7, "O": 16.2}}, "structure": {"cell": {"a": 13.129, "b": 5.657, "c": 4.711}, "sites": [["Ba", "4c", 0.1461, 0.25, 0.0324], ["Se", "4c", 0.419, 0.25, 0.9977], ["O", "4c", 0.4408, 0.25, 0.6417], ["O", "8d", 0.1616, 0.5169, 0.5361]], "relaxed_in": "r²SCAN", "starting_structure": "a calculated one from the Alexandria database"}, "ground_state": {"method": "r²SCAN", "program": "our DFT code", "energy_above_hull_meV_per_atom": 0, "magnetic_order": "none"}, "run_times": {"this_property": ["Our DFT code, r²SCAN single point with Bader charges (20 atoms, 120 k-points): 34 s on 4 vCPUs (AMD EPYC)."]}}